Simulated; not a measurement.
{"formula": "Li3BO3", "space_group": "P2_1/c", "property": "elastic stiffness", "method": {"name": "r²SCAN, from the stresses under strains of about 1% with the atoms relaxed, at 0 K", "program": "dft", "known_error": "In our tests of r²SCAN on semiconductors and insulators without moments, the bulk modulus was typically 6% from the measured one (167 crystals), and the shear modulus 4%, mostly too high (57)."}, "notes": ["The constants are the independent ones, in Voigt's notation, with x along a and y in the plane of a and b.", "The first three moduli are a polycrystal's, as Hill's means of Reuss's and Voigt's bounds, and they give the sound speeds and the Debye temperature. The hydrostatic bulk modulus is a single crystal's, in the limit of zero pressure. The minimum conductivity is Cahill's estimate of what vibrations alone would carry in the same solid fully disordered, at high temperature, and isn't the crystal's.", "An elastically stable crystal can still have unstable vibrations.", "The remaining notes are on the crystal's structure and ground state.", "The gap in r²SCAN is typically 20 to 30% too narrow, by our tests."], "structure": {"cell": {"a": 3.24, "b": 9.143, "c": 8.272, "beta": 101}, "sites": [["Li", "4e", 0.0087, 0.2324, 0.4826], ["Li", "4e", 0.2239, 0.0231, 0.8879], ["Li", "4e", 0.4076, 0.5729, 0.8671], ["B", "4e", 0.302, 0.1861, 0.2458], ["O", "4e", 0.1363, 0.1736, 0.7215], ["O", "4e", 0.2725, 0.0935, 0.1118], ["O", "4e", 0.4728, 0.1375, 0.4015]], "relaxed_in": "r²SCAN", "starting_structure": "a measured one from the Crystallography Open Database"}, "values": {"bulk_modulus_GPa": 80.5, "shear_modulus_GPa": 45.2, "young_modulus_GPa": 114, "poisson_ratio": 0.26, "elastically_stable": true, "elastic_constants_GPa": {"C11": 105, "C12": 53.1, "C13": 41.8, "C22": 160, "C23": 51.7, "C33": 194, "C44": 68.9, "C55": 44.1, "C66": 27.4, "C15": 3.9, "C25": -1.1, "C35": 23.9, "C46": -7.3}, "density_g_per_cm3": 2.2, "hydrostatic_bulk_modulus_GPa": 77.3, "bulk_modulus_bounds_GPa": [77.3, 83.7], "shear_modulus_bounds_GPa": [41.5, 49.0], "universal_anisotropy_index": 0.98, "bulk_over_shear_modulus": 1.78, "young_moduli_along_x_y_z_GPa": [84.4, 127, 158], "linear_compressibilities_along_x_y_z_per_TPa": [6.83, 2.93, 3.18], "longitudinal_sound_speed_km_per_s": 8.0, "transverse_sound_speed_km_per_s": 4.54, "mean_sound_speed_km_per_s": 5.04, "debye_temperature_K": 733, "minimum_lattice_thermal_conductivity_W_per_m_K": 2.3}, "ground_state": {"method": "r²SCAN", "program": "dft", "energy_above_hull_meV_per_atom": 0, "magnetic_order": "none"}, "run_times": {"this_property": ["r²SCAN relaxation in a fixed cell for the elastic constants, 9 runs (28 atoms, 90 k-points): from 12 s (4 steps) to 19 s (5 steps) on 16 vCPUs, summing to 2.4 min."]}}